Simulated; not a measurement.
{"formula": "HfAu6In", "space_group": "C2/m", "property": "orbital make-up of the electronic states", "method": {"name": "r²SCAN, with Löwdin's projections of the states", "program": "our DFT code", "known_error": "In our tests on 61 crystals, our DFT code and VASP agreed within 0.05 eV on a centre and 1 point on a share nine times in ten, but another choice of orbitals often changes a share by 10 to 60% of itself, and typically moves a centre by 0.1 eV, or by 0.3 for an early metal's d and 0.7 for a metal's p."}, "notes": ["Our DFT code projects the states on free atoms' orbitals, made orthogonal by Löwdin's method, and our own script averages over energy, so counts and shares are approximate.", "A shell's centre is the mean energy of the middle 80% of its filled states, over all its element's atoms, and its marks are the means around their 10% and 90% points. Its count includes its share of the bonds, so a formally empty shell has one too.", "Energies are from the Fermi level, and states are counted down to −12 eV, or −17 for Hf 5d, In 5s and In 5p. A shell may have gaps between its marks, so its centre is a mean and needn't be a level. Weight in a distant band can pull a mark far out, and the centre too.", "Densities of states are of both spins, and are converged to about 5%, except beside narrow peaks and in dips. Those at the Fermi level are averaged over about 0.1 eV, so beside a steep edge they take in its tail.", "The rest of the states lies in shells that aren't named, such as most elements' outer s, or in no orbital, as between the atoms. Most metals' empty p shells aren't projected on, so their neighbours' counts and shares take in part of that weight.", "These states are calculated without spin–orbit coupling, which would split Au 5d, Hf 5d and In 5p."], "values": {"filled_shells": {"Hf 5d": {"electrons_per_atom": 3.1, "centre_eV": -3.52, "lower_mark_eV": -7.0, "upper_mark_eV": -0.5}, "Au 5d": {"electrons_per_atom": 9.6, "centre_eV": -5.06, "lower_mark_eV": -6.8, "upper_mark_eV": -3.2}, "In 5s": {"electrons_per_atom": 1.4, "centre_eV": -6.2, "lower_mark_eV": -9.3, "upper_mark_eV": -1.1}, "In 5p": {"electrons_per_atom": 2.5, "centre_eV": -4.15, "lower_mark_eV": -7.8, "upper_mark_eV": -0.7}}, "states_at_the_fermi_level_per_eV_per_atom": 0.21, "mean_states_per_eV_per_atom_in_ranges_from_the_fermi_level": {"−1.5 to 0 eV": 0.35, "−0.3 to 0 eV": 0.24, "0 to 0.3 eV": 0.21, "0 to 1.5 eV": 0.43}, "shares_at_the_fermi_level_percent": {"Hf 5d": 28, "In 5p": 19, "Au 5d": 17, "In 5s": 4, "the rest": 32}, "states_at_the_fermi_level_per_eV_per_atom_of_its_element": {"Hf 5d": 0.46, "Au 5d": 0.046, "In 5s": 0.071, "In 5p": 0.31}}, "structure": {"cell": {"a": 9.261, "b": 4.183, "c": 8.341, "beta": 115.74}, "sites": [["Hf", "2a", 0, 0, 0], ["Au", "4i", 0.2454, 0, 0.366], ["Au", "4i", 0.2545, 0, 0.8822], ["Au", "4i", 0.4971, 0, 0.7518], ["In", "2c", 0, 0, 0.5]], "relaxed_in": "r²SCAN", "starting_structure": "a calculated one from the Alexandria database"}, "ground_state": {"method": "r²SCAN", "program": "our DFT code", "energy_above_hull_meV_per_atom": 30, "magnetic_order": "none"}, "notes_on_the_results": {"notes": ["Within 1.5 eV of the Fermi level the density of states, per eV and atom and averaged over about 0.1 eV, is highest (0.63) at the upper end of that range. Within 1.5 eV of the Fermi level it is lowest (0.20) at +0.10 eV."]}, "run_times": {"this_property": ["Our DFT code, r²SCAN single point with density of states (8 atoms, 10×10×10 k-mesh, 18×18×18 k-mesh for the density of states): 97 s on 16 vCPUs (AMD EPYC)."]}}